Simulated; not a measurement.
{"formula": "Sc3Co2In3", "space_group": "P-62m", "property": "Bader charges", "method": {"name": "r²SCAN, with Bader's analysis of the density", "program": "our DFT code", "known_error": "In our tests on over 100 crystals, our DFT code's and VASP's mean charges of an element differed by 0.01 e in the median, and by about 0.3 e at most, in perchlorates, where our DFT code's match a calculation with all the electrons."}, "notes": ["Sites are numbered by element in the order of the structure's list, and are given only where an element's atoms differ by 0.05 e or more.", "A range is over the atoms of one site, which the magnetic order or its distortion makes unlike.", "A Bader charge is not an oxidation state: in a salt it's usually smaller, and in an alloy it also counts how the atoms share the space.", "Our own script averages the atoms' charges, and gives any maximum of the density on a bond between two like atoms of a non-metal or metalloid to those atoms.", "Electrons between the atoms, as in an electride, count as an atom's unless the density has a maximum there.", "The remaining notes are on the crystal's structure and ground state.", "r²SCAN puts the magnetic metals Cr, Fe and Co too low in energy beside many of their compounds, so one that has been made can seem unstable, most of all where that element is among its competing phases.", "r²SCAN can give a metal moments that are too large, or that the real one lacks, and can choose the wrong order."], "caution": "The crystal's structure or ground state is in some doubt; see the notes after the results.", "values": {"mean_charges_e": {"Sc": 1.46, "Co": -1.2, "In": -0.65}, "charges_of_unlike_sites_e": {"In": {"from": -0.71, "to": -0.55}}, "mean_basin_volumes_Å3": {"Sc": 11.7, "Co": 20.4, "In": 25.9}}, "structure": {"cell": {"a": 7.264, "c": 3.362}, "sites": [["Sc", "3f", 0.4189, 0, 0], ["Co", "2d", "1/3", "2/3", 0.5], ["In", "3g", 0.7586, 0, 0.5]], "relaxed_in": "r²SCAN", "starting_structure": "a calculated one from the Alexandria database"}, "ground_state": {"method": "r²SCAN", "program": "our DFT code", "energy_above_hull_meV_per_atom": 58, "magnetic_order": "antiferromagnetic"}, "notes_on_the_results": {"notes": ["The remaining notes are on the crystal's structure and ground state.", "The pattern of the opposed spins is in doubt, since the order that was lowest in rougher runs seems to lack a change of structure by which the ground state gained.", "In its magnetic order, a distortion strains the crystal by up to 0.5% and shifts atoms by up to 0.10 Å, which is averaged out in the structure that is given."]}, "run_times": {"this_property": ["Our DFT code, r²SCAN single point with Bader charges (16 atoms, 360 k-points, spin-polarised): 90 s on 16 vCPUs (AMD EPYC)."]}}